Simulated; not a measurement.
{"formula": "Na2Sr7Al6F34", "space_group": "C2/m", "property": "electronic permittivity and Born charges", "method": {"name": "HSE06 perturbation theory, with the ions held, on the structure from r²SCAN", "program": "dft", "known_error": "In our tests of HSE06 on 19 crystals without moments, the electronic permittivity was typically 2% from the measured one, and at worst 35% too low."}, "notes": ["The indices and the reflectance, at normal incidence, hold well below the gap and above the vibrations, and the polarisability is by Clausius and Mossotti's relation. A single permittivity is a mean over directions, and the single index and the reflectance follow from the mean electronic permittivity. The principal indices are listed lowest first, and the birefringence is their spread.", "Tensors have x along a and y in the plane of a and b, and a Born tensor is that of the atom at its site's listed position, with a row for each direction of the field. An element's sites are numbered in the structure's order.", "The structure's stability wasn't tested in HSE06.", "The remaining notes are on the crystal's structure and ground state.", "The gap of a halide in r²SCAN is typically 25 to 35% too narrow, by our tests."], "structure": {"cell": {"a": 16.051, "b": 10.803, "c": 7.238, "beta": 101.16}, "sites": [["Na", "2a", 0, 0, 0], ["Na", "2c", 0, 0, 0.5], ["Sr", "2b", 0, 0.5, 0], ["Sr", "4i", 0.2387, 0, 0.8744], ["Sr", "8j", 0.1452, 0.1993, 0.302], ["Al", "4i", 0.3304, 0, 0.4552], ["Al", "8j", 0.1102, 0.2572, 0.7994], ["F", "4i", 0.0767, 0, 0.2807], ["F", "4i", 0.254, 0, 0.2346], ["F", "4i", 0.3966, 0, 0.6847], ["F", "8j", 0, 0.2804, 0.797], ["F", "8j", 0.0944, 0.1486, 0.6092], ["F", "8j", 0.1062, 0.3826, 0.6278], ["F", "8j", 0.1157, 0.1297, 0.9647], ["F", "8j", 0.1311, 0.3678, 0.9954], ["F", "8j", 0.2221, 0.2404, 0.8122], ["F", "8j", 0.2326, 0.383, 0.4583]], "relaxed_in": "r²SCAN", "starting_structure": "a measured one from the Crystallography Open Database"}, "values": {"electronic_permittivity": 2.04, "refractive_index": 1.43, "principal_refractive_indices": [1.425, 1.427, 1.433], "birefringence": 0.007, "reflectance_below_the_gap": 0.031, "electronic_polarisability_Å3_per_formula_unit": 37.8, "electronic_permittivity_tensor": [[2.04, 0, 0], [0, 2.05, 0], [0, 0, 2.03]], "born_charges_e": [{"site": "Na1", "mean": 1.09, "tensor": [[1.19, 0, 0.06], [0, 1.08, 0], [0.03, 0, 1.01]]}, {"site": "Na2", "mean": 1.07, "tensor": [[1.14, 0, -0.01], [0, 1.08, 0], [0.02, 0, 0.99]]}, {"site": "Sr1", "mean": 2.48, "tensor": [[2.62, 0, 0.19], [0, 2.53, 0], [0.17, 0, 2.28]]}, {"site": "Sr2", "mean": 2.45, "tensor": [[2.35, 0, -0.04], [0, 2.63, 0], [-0.04, 0, 2.38]]}, {"site": "Sr3", "mean": 2.44, "tensor": [[2.46, 0.02, 0.03], [0.08, 2.41, -0.01], [0.03, -0.01, 2.44]]}, {"site": "Al1", "mean": 2.86, "tensor": [[2.66, 0, 0], [0, 2.97, 0], [-0.06, 0, 2.96]]}, {"site": "Al2", "mean": 2.86, "tensor": [[2.91, -0.08, -0.1], [-0.06, 2.8, -0.01], [-0.06, 0, 2.87]]}, {"site": "F1", "mean": -1.13, "tensor": [[-1.03, 0, -0.02], [0, -1.47, 0], [-0.02, 0, -0.89]]}, {"site": "F2", "mean": -1.07, "tensor": [[-0.93, 0, -0.1], [0, -0.95, 0], [-0.12, 0, -1.33]]}, {"site": "F3", "mean": -1.07, "tensor": [[-0.96, 0, -0.27], [0, -0.89, 0], [-0.26, 0, -1.38]]}, {"site": "F4", "mean": -1.09, "tensor": [[-1.52, -0.02, -0.08], [-0.04, -0.92, -0.11], [-0.09, -0.12, -0.82]]}, {"site": "F5", "mean": -1.04, "tensor": [[-0.9, -0.02, 0.07], [-0.01, -0.98, -0.15], [0.07, -0.14, -1.24]]}, {"site": "F6", "mean": -1.02, "tensor": [[-0.87, -0.22, 0.18], [-0.22, -1.19, 0.29], [0.17, 0.29, -1.0]]}, {"site": "F7", "mean": -1.08, "tensor": [[-0.94, 0.08, 0.07], [0.06, -1.1, 0.11], [0.08, 0.11, -1.19]]}, {"site": "F8", "mean": -1.11, "tensor": [[-1.07, 0.02, -0.06], [-0.01, -1.15, -0.2], [-0.06, -0.2, -1.1]]}, {"site": "F9", "mean": -1.06, "tensor": [[-1.34, 0.01, 0.06], [0.02, -1.02, 0.06], [0.07, 0.06, -0.83]]}, {"site": "F10", "mean": -1.09, "tensor": [[-1.02, 0.14, -0.03], [0.14, -1.17, -0.07], [-0.03, -0.05, -1.08]]}]}, "ground_state": {"method": "r²SCAN", "program": "dft", "energy_above_hull_meV_per_atom": 0, "magnetic_order": "none"}, "run_times": {"this_property": ["HSE06 single point (49 atoms, 6 k-points): 51 s on 16 vCPUs (Intel Xeon).", "HSE06 DFPT permittivity and Born charges with their ground state (49 atoms, 6 k-points, further k-points of its own for the field's response): 2.8 min on 32 vCPUs (Intel Xeon).", "Together these used 1.7 vCPU-hours."]}}